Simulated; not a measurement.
{"formula": "RbMnP2O7", "space_group": "P2_1/c", "property": "altermagnetism and spin splitting", "method": {"name": "r²SCAN+U (U = 1.7 eV on Mn)", "program": "dft", "known_error": "Its classing of a given order agreed with a second analysis for all 137 antiferromagnets in our tests, so it is as sure as the calculated order and structure."}, "notes": ["The remaining notes are on the crystal's structure and ground state.", "In our tests on oxides, the gap in r²SCAN with a U missed measured ones by 0.5 eV on average, and was about as often too wide as too narrow.", "r²SCAN+U can choose the wrong magnetic order, or give one to a crystal that really has none."], "values": {"is_altermagnet": false, "largest_spin_moment_within_a_sphere_μB": 3.38, "best_other_order_less_best_altermagnet_meV_per_magnetic_atom": -7.3}, "structure": {"cell": {"a": 7.395, "b": 9.727, "c": 8.714, "beta": 105.44}, "sites": [["Rb", "4e", 0.1815, 0.1874, 0.0436], ["Mn", "4e", 0.2363, 0.6008, 0.2567], ["P", "4e", 0.131, 0.5952, 0.8312], ["P", "4e", 0.4341, 0.6311, 0.69], ["O", "4e", 0.0121, 0.5029, 0.2732], ["O", "4e", 0.0868, 0.7381, 0.7544], ["O", "4e", 0.1441, 0.5922, 0.0038], ["O", "4e", 0.3259, 0.6038, 0.5218], ["O", "4e", 0.3298, 0.5497, 0.805], ["O", "4e", 0.3653, 0.0758, 0.7625], ["O", "4e", 0.4447, 0.7173, 0.2439]], "relaxed_in": "r²SCAN+U (U = 1.7 eV on Mn)", "starting_structure": "a calculated one from the Materials Project"}, "ground_state": {"method": "r²SCAN+U", "program": "dft", "energy_above_hull_meV_per_atom": 0, "magnetic_order": "antiferromagnetic"}, "notes_on_the_results": {"notes": ["In the calculated order, spins are opposed in all of the Mn–Mn pairs at 5.24 Å and in all at 5.27 Å. The real crystal's pattern can be another.", "It isn't an altermagnet, since an inversion takes one spin's atoms to the other's, which makes the two spins' bands the same at every k-point. Of the orders that were searched, the best altermagnet lies 7.3 meV per Mn higher. That compares the best order of each sort on the structure and k-points of the search's rougher runs, and so leaves out what each gains by relaxing."]}}